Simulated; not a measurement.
{"formula": "SiC", "crystal": "4H-SiC", "space_group": "P6_3mc", "property": "how much a point defect lowers the lattice thermal conductivity", "of": {"defect": "Cu between the atoms", "charge": 1, "unpaired_electrons": 0, "masses_amu": {"Cu": 63.5}, "1e20_per_cm3_as_percent_of_the_atoms": 0.1}, "series": ["Defects between the atoms in 4H-SiC, at a charge of +1, as scatterers of heat", "Cu between the atoms in 4H-SiC, at each charge, as a scatterer of heat", "Cu between the atoms in different crystals, at a charge of +1, as a scatterer of heat"], "method": {"programs": "VASP 6.6.1 for the forces, phono3py 4.13 for three-phonon scattering and the Boltzmann equation, FourPhonon 1.3 for four-phonon scattering, and our own scripts for the sum over the three lowest branches, isotope scattering (by Tamura's formula), relaxations, force constants and T-matrix", "steps": ["The defect's spin and starting structure were taken from a separate search of ours in VASP, among several structures. By that search's energies in r²SCAN, set against HSE06's band edges, this is its stable charge for Fermi levels from 0 to 3.09 eV above the valence-band top, in a gap of 3.14 eV.", "It was relaxed in r²SCAN in supercells of 72 and 256 sites, and from r²SCAN's structure in HSE06 and in PBEsol in 72, each at that method's own lattice constants, in a uniform background charge. Since one k-point can distort a defect in the small supercell, r²SCAN relaxed it there with 3 symmetric ones, and the force that one alone then leaves was taken out of the other two methods' relaxations. Its distances and stretching constants are given for the large supercell in r²SCAN, and for the small one in the other two.", "In each of those, force constants were calculated for the guest and its first neighbours, and for any far-moved or spin-bearing atoms and their neighbours, by moves of ±0.02 Å, with symmetry used for equivalent atoms. HSE06 and PBEsol take the change from the small supercell to the large one from r²SCAN. Further out, to about 8 Å, the change in the force constants comes from the defect's strain and the pure crystal's third-order constants.", "Each phonon's rate of scattering is the T-matrix's, which holds to all orders for one defect in an endless crystal (after Mingo and others, 2010). It's averaged over the defect's orientations, multiplied by the concentration, and added to the phonon's other rates. A rate that is given for a frequency is a weighted mean over the phonons within about 12% of it, each scaled to it as the fourth power (or within about 20% and as the square, for the pure crystal's). So near a sharp resonance it can be far from the rate at that very frequency. Mass and bonds interfere, so their separate parts don't add up to the whole. A resonance here is a frequency at which one scattering channel's phase shift rises through an odd multiple of π/2, where that channel scatters as strongly as it can. It may be sharp or very broad, and is counted only if the shift goes on by at least 0.1π before it falls back. The shifts are found with the crystal's spectrum smoothed over about 0.2% of its highest frequency, so a resonance that needs a sharper feature of that spectrum, such as a flat band's edge, isn't counted. In 200 tests on coarser grids of frequencies and wavevectors, 96% gave the same result within 3%. In the others the lowest resonance moved by up to 60%, or was found on only one grid.", "The pure crystal was relaxed in each method, at 0 K and with no thermal expansion. HSE06's was relaxed in r²SCAN with the hybrid's change in the forces and stress added, as found in a supercell of 72 atoms.", "Its harmonic force constants come from moving each atom by ±0.02 Å, in r²SCAN in a supercell of 256 atoms. HSE06's and PBEsol's are those, plus the method's own difference from r²SCAN in 72 atoms. Each supercell has one k-point, away from Γ, and a cutoff of 420 eV. The dipoles' long-range part has VASP's Born charges in PBEsol, and the electronic permittivity in r²SCAN from our DFT code. It's multiplied by 1.02 in HSE06 and 0.92 in PBEsol, as fitted to their distant force constants.", "Its third- and fourth-order constants were fitted to the forces in small, randomly shaken supercells, in r²SCAN and in PBEsol. HSE06 has no fit of its own. It takes r²SCAN's, with the third order multiplied by 1.03, the ratio of the two methods' cubic forces in one shaken supercell.", "The conductivity is the lattice's alone, with three-phonon, four-phonon and natural isotope scattering, and is a mean over directions unless one is named. Relaxation times were summed over a mesh of 3,703 wavevectors, except in the three lowest branches, which our own script summed over 6,000 distinct ones that crowd towards Γ. There the three- and four-phonon rates are interpolated, with the three-phonon ones near Γ calculated on meshes two and four times as fine. For longer waves than were calculated, both are taken to fall as the square of the frequency. What the full solution of the Boltzmann equation adds to the relaxation times' result was taken from a mesh of 1,125 wavevectors, and the tunnelling between branches was added."], "known_error": "This method missed our pass mark against measurements at 300 K. For 11 impurities that give few free carriers, r²SCAN's added thermal resistivity is typically off by a factor of 1.6, either way, where the mark was 1.5. The worst three are off by 2.5 to 3, and the conductivity itself typically by 22%. Of 21 pairs of their samples that differ clearly, 15 are in the right order. A twelfth impurity gave no result. No interstitial is in that check. It's much worse for dopants that give free carriers. For five in Si, 3C-SiC and GaN, the measured added resistivity is typically four times r²SCAN's, and can be far more, probably because the carriers' own scattering is left out. So these values aren't those of a crystal with that many free carriers. The change in the force constants is cut off beyond the nearest atoms, in every method alike. Against r²SCAN's own forces for a frozen sound wave, on ten dopants, that put the bonds' part of the scattering off by about 10% in the middle of the acoustic band, and by a typical factor of 1.5 (2.7 at worst) at the lowest frequencies tested, either way. Against published calculations of 12 defects, r²SCAN's added resistivity is within 40% for nine. For three shallow dopants it's about two to four times smaller than theirs, which we haven't explained."}, "results": {"r²SCAN": {"mean_conductivity_at_300_K_without_free_carriers_W_per_m_K": {"pure": 412, "1e17 per cm³": 409, "1e18 per cm³": 388, "1e19 per cm³": 313, "1e20 per cm³": 173, "1e21 per cm³": 59.4}, "defects_per_cm3_that_lower_it_by": {"a tenth": 2.1e+18, "half": 6.1e+19}, "with_1e20_defects_per_cm3": {"fall_at_300_K_percent": 58, "added_thermal_resistivity_at_300_K_m_K_per_kW": 3.3, "conductivity_at_300_K_with_part_of_the_scattering_W_per_m_K": {"the change of the bonds alone, as if the guest had no mass": 276}, "other_conductivities_W_per_m_K": {"across c, at 300 K": {"pure": 438, "with_defects": 179}, "along c, at 300 K": {"pure": 361, "with_defects": 161}, "at 200 K": {"pure": 898, "with_defects": 273}, "at 400 K": {"pure": 260, "with_defects": 130}, "at 600 K": {"pure": 150, "with_defects": 89.4}, "with boundaries that limit free paths to 20 nm, at 300 K": {"pure": 32.1, "with_defects": 25.5}, "with boundaries that limit free paths to 100 nm, at 300 K": {"pure": 93.8, "with_defects": 55.1}, "with boundaries that limit free paths to 1000 nm, at 300 K": {"pure": 233, "with_defects": 93.4}}, "below_which_half_of_the_heat_is_carried_by_relaxation_times_at_300_K": {"frequency_THz": {"pure": 5.1}, "free_path_nm": {"pure": 700}}, "mean_scattering_rates_of_phonons_at_300_K_per_ns": {"2 THz": {"by_the_defects": 0.63, "by_their_bonds_alone": 0.082, "in_the_pure_crystal": 1.9}, "3 THz": {"by_the_defects": 6.0, "by_their_bonds_alone": 0.46, "in_the_pure_crystal": 6.6}, "4 THz": {"by_the_defects": 78, "by_their_bonds_alone": 1.7, "in_the_pure_crystal": 6.6}, "6 THz": {"by_the_defects": 120, "by_their_bonds_alone": 12, "in_the_pure_crystal": 22}, "8 THz": {"by_the_defects": 56, "by_their_bonds_alone": 57, "in_the_pure_crystal": 30}, "12 THz": {"by_the_defects": 76, "by_their_bonds_alone": 100, "in_the_pure_crystal": 100}}}, "lowest_resonance": {"frequency_THz": 4.8}, "the_guest's_neighbours": [{"to": "4 C", "distance_Å": 1.96, "stretching_constant_eV_per_Å2": 9.8}, {"to": "6 Si", "distance_Å": 2.3, "stretching_constant_eV_per_Å2": 5.6}], "principal_stiffnesses_against_moving_that_atom_alone_eV_per_Å2": {"Cu": [14.8, 15.0, 15.0]}}, "HSE06": {"mean_conductivity_at_300_K_without_free_carriers_W_per_m_K": {"pure": 454, "1e17 per cm³": 450, "1e18 per cm³": 424, "1e19 per cm³": 334, "1e20 per cm³": 180, "1e21 per cm³": 61.9}, "defects_per_cm3_that_lower_it_by": {"a tenth": 1.8e+18, "half": 5.2e+19}, "with_1e20_defects_per_cm3": {"fall_at_300_K_percent": 60, "added_thermal_resistivity_at_300_K_m_K_per_kW": 3.3, "conductivity_at_300_K_with_part_of_the_scattering_W_per_m_K": {"the change of the bonds alone, as if the guest had no mass": 304}, "other_conductivities_W_per_m_K": {"across c, at 300 K": {"pure": 482, "with_defects": 186}, "along c, at 300 K": {"pure": 396, "with_defects": 169}, "at 200 K": {"pure": 973, "with_defects": 282}, "at 400 K": {"pure": 287, "with_defects": 136}, "at 600 K": {"pure": 165, "with_defects": 94.0}, "with boundaries that limit free paths to 20 nm, at 300 K": {"pure": 33.0, "with_defects": 26.0}, "with boundaries that limit free paths to 100 nm, at 300 K": {"pure": 98.2, "with_defects": 55.8}, "with boundaries that limit free paths to 1000 nm, at 300 K": {"pure": 251, "with_defects": 94.6}}, "below_which_half_of_the_heat_is_carried_by_relaxation_times_at_300_K": {"frequency_THz": {"pure": 5.1}, "free_path_nm": {"pure": 820}}, "mean_scattering_rates_of_phonons_at_300_K_per_ns": {"2 THz": {"by_the_defects": 0.61, "by_their_bonds_alone": 0.073, "in_the_pure_crystal": 1.8}, "3 THz": {"by_the_defects": 5.4, "by_their_bonds_alone": 0.41, "in_the_pure_crystal": 6.0}, "4 THz": {"by_the_defects": 57, "by_their_bonds_alone": 1.5, "in_the_pure_crystal": 5.9}, "6 THz": {"by_the_defects": 150, "by_their_bonds_alone": 11, "in_the_pure_crystal": 20}, "8 THz": {"by_the_defects": 63, "by_their_bonds_alone": 54, "in_the_pure_crystal": 30}, "12 THz": {"by_the_defects": 81, "by_their_bonds_alone": 100, "in_the_pure_crystal": 91}}}, "lowest_resonance": {"frequency_THz": 5.0}, "the_guest's_neighbours": [{"to": "4 C", "distance_Å": 1.96, "stretching_constant_eV_per_Å2": 10.2}, {"to": "6 Si", "distance_Å": 2.29, "stretching_constant_eV_per_Å2": 6.0}], "principal_stiffnesses_against_moving_that_atom_alone_eV_per_Å2": {"Cu": [15.7, 15.7, 15.7]}}, "PBEsol": {"mean_conductivity_at_300_K_without_free_carriers_W_per_m_K": {"pure": 415, "1e17 per cm³": 411, "1e18 per cm³": 386, "1e19 per cm³": 302, "1e20 per cm³": 165, "1e21 per cm³": 57.8}, "defects_per_cm3_that_lower_it_by": {"a tenth": 1.7e+18, "half": 5.1e+19}, "with_1e20_defects_per_cm3": {"fall_at_300_K_percent": 60, "added_thermal_resistivity_at_300_K_m_K_per_kW": 3.7, "conductivity_at_300_K_with_part_of_the_scattering_W_per_m_K": {"the change of the bonds alone, as if the guest had no mass": 283}, "other_conductivities_W_per_m_K": {"across c, at 300 K": {"pure": 440, "with_defects": 170}, "along c, at 300 K": {"pure": 363, "with_defects": 155}, "at 200 K": {"pure": 888, "with_defects": 259}, "at 400 K": {"pure": 262, "with_defects": 123}, "at 600 K": {"pure": 151, "with_defects": 85.0}, "with boundaries that limit free paths to 20 nm, at 300 K": {"pure": 31.6, "with_defects": 24.8}, "with boundaries that limit free paths to 100 nm, at 300 K": {"pure": 92.0, "with_defects": 52.4}, "with boundaries that limit free paths to 1000 nm, at 300 K": {"pure": 230, "with_defects": 88.1}}, "below_which_half_of_the_heat_is_carried_by_relaxation_times_at_300_K": {"frequency_THz": {"pure": 4.9}, "free_path_nm": {"pure": 850}}, "mean_scattering_rates_of_phonons_at_300_K_per_ns": {"2 THz": {"by_the_defects": 0.71, "by_their_bonds_alone": 0.081, "in_the_pure_crystal": 2.2}, "3 THz": {"by_the_defects": 6.6, "by_their_bonds_alone": 0.45, "in_the_pure_crystal": 6.0}, "4 THz": {"by_the_defects": 84, "by_their_bonds_alone": 1.7, "in_the_pure_crystal": 5.8}, "6 THz": {"by_the_defects": 120, "by_their_bonds_alone": 13, "in_the_pure_crystal": 23}, "8 THz": {"by_the_defects": 73, "by_their_bonds_alone": 63, "in_the_pure_crystal": 35}, "12 THz": {"by_the_defects": 69, "by_their_bonds_alone": 93, "in_the_pure_crystal": 100}}}, "lowest_resonance": {"frequency_THz": 4.8}, "the_guest's_neighbours": [{"to": "4 C", "distance_Å": 1.96, "stretching_constant_eV_per_Å2": 9.6}, {"to": "6 Si", "distance_Å": 2.3, "stretching_constant_eV_per_Å2": 5.8}], "principal_stiffnesses_against_moving_that_atom_alone_eV_per_Å2": {"Cu": [14.9, 14.9, 14.9]}}}, "agreement": "At 300 K, 1e20 of these defects per cm³ lower the mean conductivity by 58% in r²SCAN, 60% in HSE06 and 60% in PBEsol. So the methods agree closely on the added resistivity, whose largest value is 1.09 times the smallest. The lowest resonance is at 4.8 THz in r²SCAN, 5.0 THz in HSE06 and 4.8 THz in PBEsol.", "structure": {"host": {"cell_in_Å": {"r²SCAN": {"a": 3.076, "c": 10.071}, "HSE06": {"a": 3.069, "c": 10.048}, "PBEsol": {"a": 3.079, "c": 10.08}}, "sites_in_r²SCAN": [["Si", "2a", 0.0, 0.0, 0.0], ["Si", "2b", 0.3333, 0.6667, 0.25], ["C", "2a", 0.0, 0.0, 0.1874], ["C", "2b", 0.3333, 0.6667, 0.4381]], "starting_structure": "a calculated one from the Alexandria database"}, "the_guest's_place_in_r²SCAN_as_fractions_of_the_cell": [0.669, 0.335, 0.126], "nearby_atoms_in_r²SCAN_in_Å_from_the_guest_with_x_along_a_and_y_in_the_plane_of_a_and_b": [["Cu", 0.0, 0.0, 0.0], ["C", -1.6, -0.93, 0.65], ["C", 1.6, -0.93, 0.65], ["C", -0.01, 1.85, 0.65], ["C", -0.01, -0.01, -1.97], ["Si", 1.62, 0.93, 1.33], ["Si", -1.63, 0.94, 1.33], ["Si", 0.0, -1.88, 1.33], ["Si", 1.61, -0.94, -1.34], ["Si", -0.01, 1.87, -1.34], ["Si", -1.62, -0.94, -1.34]]}, "notes": {"on all the methods": ["These values are for this defect alone, spread at random, with no clusters or precipitates. The higher concentrations may be far more than the crystal can dissolve.", "A charged defect comes with free carriers or with other defects that balance its charge, and their own scattering is left out, as is any heat that carriers conduct. For a shallow dopant, the free carriers can scatter more than the dopant does.", "The charge's pull on the ions is included only within the supercell. In 16 tests in r²SCAN, carrying it on to 11 Å by Coulomb's law typically raised the added resistivity by about 10% (from −4 to +21%), so it's probably a little low here, unless other charges screen that pull. The rates at the lowest frequencies typically rose by half, and at most nearly threefold, while some others fell. In 56 more tests it moved the lowest resonance by over 10% in about a tenth, and at most by a factor of two.", "Spin–orbit coupling is left out.", "In r²SCAN, the added resistivity at 1e20 per cm³ changes by 3.2% without the finest mesh of wavevectors, by relaxation times.", "In the small supercell, one k-point leaves a force of up to 0.12 eV/Å in r²SCAN on the structure that was relaxed with several. So the defect feels its periodic images strongly there, and the other methods' differences from r²SCAN are less sure.", "The pure crystal's own force constants and scattering rates were calculated once beforehand, in 392 core-hours, which the runs below leave out.", "VASP prints its BRMIX warning once in a charged cell's first, rough run, since that starts from neutral atoms' density. That one is harmless."]}, "run_times": ["r²SCAN relaxation in VASP, 2 runs (73 to 257 atoms): 857 to 3,439 s each on 32 vCPUs (AMD EPYC).", "r²SCAN relaxation in VASP (73 atoms): 288 s on 16 vCPUs (Intel Xeon).", "r²SCAN force constants in VASP (73 atoms): 1,545 s on 16 vCPUs (Intel Xeon).", "the change in the force constants, and the supercell's stability, 4 runs: 1 to 2 s each on 4 vCPUs (AMD EPYC, Intel Xeon).", "r²SCAN force constants in VASP, 5 runs (257 atoms): 1,794 to 2,587 s each on 32 vCPUs (AMD EPYC, Intel Xeon).", "the T-matrix, and the Boltzmann equation in phono3py, 3 runs: 301 to 398 s each on 16 vCPUs (AMD EPYC).", "the scattering's phase shifts, for any resonances, 3 runs: 67 to 85 s each on 16 vCPUs (AMD EPYC, Intel Xeon).", "HSE06 relaxation in VASP (73 atoms): 246 s on 16 vCPUs (AMD EPYC).", "HSE06 force constants in VASP (73 atoms): 2,656 s on 16 vCPUs (AMD EPYC).", "PBEsol relaxation in VASP (73 atoms): 87 s on 16 vCPUs (AMD EPYC).", "PBEsol force constants in VASP (73 atoms): 398 s on 16 vCPUs (Intel Xeon)."]}